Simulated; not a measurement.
{"formula": "Mg2V2O7", "space_group": "C2/m", "property": "electronic permittivity and Born charges", "method": {"name": "HSE06 perturbation theory, with the ions held, on the structure from r²SCAN", "program": "dft", "known_error": "In our tests of HSE06 on 19 crystals without moments, the electronic permittivity was typically 2% from the measured one, and at worst 35% too low."}, "notes": ["The indices and the reflectance, at normal incidence, hold well below the gap and above the vibrations, and the polarisability is by Clausius and Mossotti's relation. A single permittivity is a mean over directions, and the single index and the reflectance follow from the mean electronic permittivity. The principal indices are listed lowest first, and the birefringence is their spread.", "Tensors have x along a and y in the plane of a and b, and a Born tensor is that of the atom at its site's listed position, with a row for each direction of the field. An element's sites are numbered in the structure's order.", "The structure's stability wasn't tested in HSE06.", "The remaining notes are on the crystal's structure and ground state.", "In our tests on thirteen oxides of pentavalent V, the gap in r²SCAN was from 13% narrower than the measured one to 30% wider, and more often wider."], "structure": {"cell": {"a": 6.379, "b": 8.611, "c": 4.94, "beta": 102.49}, "sites": [["Mg", "4g", 0, 0.315, 0], ["V", "4i", 0.2449, 0, 0.3963], ["O", "2c", 0, 0, 0.5], ["O", "4i", 0.4184, 0, 0.7222], ["O", "8j", 0.2302, 0.165, 0.2063]], "relaxed_in": "r²SCAN", "starting_structure": "a calculated one from the Alexandria database"}, "values": {"electronic_permittivity": 3.81, "refractive_index": 1.95, "principal_refractive_indices": [1.888, 1.888, 2.074], "birefringence": 0.187, "reflectance_below_the_gap": 0.104, "electronic_polarisability_Å3_per_formula_unit": 15.3, "electronic_permittivity_tensor": [[4.3, 0, -0.07], [0, 3.56, 0], [-0.07, 0, 3.57]], "born_charges_e": [{"site": "Mg", "mean": 2.56, "tensor": [[2.19, 0, -0.01], [0, 2.55, 0], [-0.07, 0, 2.95]]}, {"site": "V", "mean": 4.93, "tensor": [[6.84, 0, -0.42], [0, 4.11, 0], [-0.15, 0, 3.83]]}, {"site": "O1", "mean": -2.93, "tensor": [[-7.15, 0, 1.95], [0, -0.59, 0], [1.57, 0, -1.04]]}, {"site": "O2", "mean": -2.13, "tensor": [[-2.66, 0, -1.21], [0, -0.95, 0], [-0.67, 0, -2.77]]}, {"site": "O3", "mean": -1.95, "tensor": [[-1.4, -0.22, 0.33], [-0.07, -2.71, 1.33], [0.05, 1.31, -1.75]]}]}, "ground_state": {"method": "r²SCAN", "program": "dft", "energy_above_hull_meV_per_atom": 14, "magnetic_order": "none"}, "notes_on_the_results": {"notes": ["The remaining notes are on the crystal's structure and ground state.", "The crystal lies 14 meV per atom above another structure of this formula, a measured one (COD 9009746) in space group P2_1/c."]}, "run_times": {"this_property": ["HSE06 single point (11 atoms, 24 k-points): 10 s on 16 vCPUs (AMD EPYC).", "HSE06 DFPT permittivity and Born charges with their ground state (11 atoms, 24 k-points, further k-points of its own for the field's response): 25 s on 16 vCPUs (AMD EPYC).", "Together these used 9.3 vCPU-minutes."]}}